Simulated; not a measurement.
{"material": "amorphous SiO₂/largely crystalline HfO₂ with an oxide layer of Be, at 3.6×10¹⁴ cations/cm²", "family": "thinner and thicker dipole layers between amorphous silica and largely crystalline hafnia", "design": {"dopant": "Be", "codopant": null, "share": 50, "cations": 4}, "added_cations_1e14_per_cm2": {"Be": 3.63}, "method": "Learned potentials made this structure. NEP89 quenched the two films, and PET-MAD relaxed them, and then, with every mass set to 25 u, melted the middle of the stack at 5000 K, held it at 3200 K for 4.5 ps, cooled it to 1400 K in 9 ps and then to 100 K, and relaxed it. r²SCAN at 500 eV (PAW, Γ point, dipole correction) then relaxed it for up to 12 steps, towards 0.12 eV/Å. Atoms tagged 0 stayed where the potentials put them, and those tagged 2 moved as one body. The undoped stacks' and crystalline oxides' values were calculated beforehand in the DFT code, with the same PAW files. A threshold shift is the vacuum step of a blank, which is the same stack with a layer of HfO₂, less this stack's. The blank's layer has as many cations as this one. What HSE06 adds to the blank is taken from a blank with eight. No cell was tested for whether bonds still join the silica to the hafnia.", "check_against_measurements": "At this dose the method failed its check. With La, Al and Y, mean shifts from the blank were 0.165 V off, where predicting no shift gives 0.166, though the three came out in the measured order. From the stack with no layer, which wasn't the check's zero, they were 0.05 V off. The measured values were interpolated or scaled from other doses, and the other elements and quantities are unchecked at this one. No measured shift was compared for Be.", "limits": "There is no silicon channel, gate metal or fixed charge, and the layer was put at the interface by hand. The potentials have no explicit long-range electrostatics. PET-MAD's energies favour large dipoles more than r²SCAN's do, so it probably exaggerates differences between layers. The slab's free faces can set its gap. The melt's height is fixed by an assumed volume for each oxide, which the added thickness mostly repeats.", "note": "This is one small glass. Its step scatters from glass to glass by 0.6 to 1.2 V, depending on the layer, so only the mean of many is a prediction. A state's shares are as the DFT code divides it among the atoms, and another division would give other shares.", "zero_of_the_shifts": "The blank only adds HfO₂ to HfO₂, which should shift nothing, yet its vacuum step lies 0.21 ± 0.05 V from that of the stack with no layer, for an unknown cause. So the zero of these shifts is unsure by about that much, and those from the blank were mostly more negative than the measured ones.", "threshold_shift_of_all_cells_V": {"mean": 0.007, "standard_error": 0.064, "cells": 128, "mean_from_the_stack_with_no_layer": 0.22}, "r2SCAN": {"vacuum_step_hafnia_less_silica_eV": -1.794, "slab_gap_eV": 3.942, "highest_filled_state_shares": {"Si": 0.0, "O": 0.95, "Hf": 0.05, "Be": 0.0}, "lowest_empty_state_shares": {"Si": 0.0, "O": 0.43, "Hf": 0.57, "Be": 0.0}, "threshold_shift_V": 0.236, "largest_force_left_eV_per_angstrom": 0.091, "dopants": {"Be": {"effective_coordination_number": 2.97, "oxygen_bond_angstrom": 1.54, "share_of_its_oxygens_on_Si": 0.64, "share_of_its_oxygens_on_Hf": 0.36}}, "Si_O_Si_bridges": 41, "oxygens_on_one_Si": 14, "O_O_bonds": 0}, "structure_from_the_learned_potentials": {"cell_angstrom": [10.5, 10.5, 27.0], "elements": "Si O Si O Si O Si Si O O O Si O Si O O O Si O O O O Si O Si O O O O Si O O O O O O Si Si Si Si Si O O O O O Si O O O O O O O O O Si O O O Si Si O O O Si O Si O O Si Si O O Hf Hf O O Hf O Hf O O O O Hf Hf O Hf O Hf O O Hf O O O O O Hf O Hf O O O O Hf O O O O Hf O O Hf O O Hf Hf O O Hf O Hf Hf O Hf O O O Hf O O O Hf O O O O O O Hf Hf O Be Be O Be O O Be O", "tags": "01010000111111011111110110011001001011101000011110000010000101001101001012122112212112211222111221112121111122121111221112221212122122122212122211111111", "positions_angstrom": [[3.743, 9.258, 7.26], [5.33, 1.944, 10.965], [0.996, 9.025, 6.419], [2.795, 2.46, 10.531], [5.669, 6.847, 7.426], [3.729, 0.395, 7.474], [1.188, 6.043, 6.099], [9.689, 3.949, 5.868], [10.039, 0.158, 17.246], [4.103, 8.891, 12.075], [10.284, 3.784, 14.879], [8.704, 1.427, 9.28], [1.188, 7.222, 10.032], [3.762, 5.006, 11.774], [6.398, 7.084, 8.851], [1.945, 10.145, 16.17], [4.567, 6.18, 12.404], [8.605, 6.101, 12.385], [0.336, 4.708, 9.917], [1.285, 2.79, 12.874], [8.438, 7.406, 13.429], [3.67, 3.523, 12.734], [3.985, 4.706, 6.221], [9.044, 0.426, 10.574], [2.599, 2.262, 12.127], [5.349, 4.508, 5.295], [6.988, 3.467, 7.129], [8.484, 2.619, 10.421], [2.789, 0.712, 12.485], [10.188, 5.199, 8.534], [9.614, 4.097, 7.495], [1.84, 8.868, 13.318], [8.946, 6.193, 8.818], [3.477, 3.138, 6.459], [2.198, 5.376, 11.638], [4.702, 2.614, 8.541], [9.081, 8.865, 13.817], [0.79, 0.711, 16.39], [4.36, 2.833, 10.086], [4.295, 1.884, 7.156], [8.514, 1.587, 11.733], [2.595, 9.152, 6.111], [4.532, 5.652, 7.471], [8.241, 4.316, 5.162], [0.747, 9.041, 8.029], [4.443, 4.429, 10.422], [0.871, 5.889, 10.917], [8.41, 8.5, 9.993], [10.181, 6.084, 12.003], [8.18, 1.117, 6.124], [0.695, 7.567, 5.752], [9.844, 1.242, 8.134], [0.072, 10.287, 5.93], [0.232, 5.026, 5.282], [1.846, 9.585, 10.653], [2.716, 5.594, 5.696], [6.854, 4.629, 5.977], [5.634, 1.477, 6.344], [7.288, 1.22, 8.535], [7.238, 0.966, 12.501], [9.772, 1.103, 6.482], [0.086, 2.526, 13.915], [5.046, 8.304, 6.924], [3.22, 8.6, 8.653], [7.669, 6.269, 11.075], [7.838, 7.051, 9.65], [6.85, 6.189, 6.487], [1.726, 8.611, 9.343], [0.929, 5.877, 7.71], [10.278, 2.436, 5.684], [2.666, 9.593, 12.114], [7.044, 1.832, 7.039], [9.496, 9.503, 12.445], [3.032, 3.077, 19.825], [6.858, 6.298, 14.66], [1.783, 6.569, 21.411], [5.886, 4.824, 21.835], [6.742, 4.619, 17.813], [2.833, 3.343, 17.709], [0.637, 4.82, 21.838], [1.784, 3.071, 21.411], [5.041, 1.42, 18.194], [8.281, 3.071, 19.825], [10.094, 8.908, 15.094], [0.31, 1.281, 14.929], [9.695, 8.319, 20.307], [7.033, 3.072, 21.412], [7.89, 9.616, 14.693], [3.82, 6.774, 17.388], [0.639, 8.32, 21.831], [4.446, 8.323, 20.307], [5.56, 10.073, 20.022], [4.102, 4.845, 18.137], [4.731, 3.194, 14.58], [6.229, 2.386, 15.771], [0.638, 1.322, 21.834], [8.28, 6.575, 19.824], [8.693, 2.541, 17.223], [5.201, 9.748, 15.777], [5.665, 9.965, 17.768], [3.08, 4.825, 21.783], [7.448, 6.488, 17.82], [0.309, 6.568, 20.022], [2.028, 7.651, 17.544], [3.34, 2.987, 15.88], [0.676, 6.656, 15.574], [8.72, 9.314, 16.754], [9.649, 8.056, 18.108], [0.311, 3.072, 20.021], [3.03, 10.071, 19.823], [1.447, 4.702, 17.524], [9.696, 4.82, 20.308], [5.733, 7.817, 13.976], [7.278, 0.384, 16.884], [10.219, 3.613, 16.828], [1.142, 2.105, 17.262], [8.33, 1.325, 21.783], [1.782, 10.07, 21.408], [6.473, 0.528, 14.886], [5.133, 1.39, 13.648], [5.741, 6.881, 16.523], [9.696, 1.322, 20.307], [5.888, 1.322, 21.836], [7.032, 6.572, 21.41], [6.829, 2.706, 17.731], [3.08, 8.322, 21.782], [1.711, 8.364, 15.223], [3.08, 1.324, 21.776], [4.48, 8.414, 18.259], [8.327, 4.823, 21.78], [4.446, 4.823, 20.308], [8.288, 6.768, 16.087], [8.331, 8.322, 21.783], [8.28, 10.073, 19.826], [0.407, 6.601, 17.463], [5.56, 3.072, 20.023], [3.031, 6.572, 19.824], [5.889, 8.325, 21.834], [9.486, 5.107, 18.065], [0.307, 10.071, 20.021], [5.494, 4.899, 14.776], [4.448, 1.322, 20.306], [7.034, 10.072, 21.412], [5.559, 6.574, 20.02], [4.746, 7.663, 12.728], [9.021, 9.403, 10.999], [3.556, 7.562, 15.495], [5.769, 1.342, 12.22], [9.372, 2.169, 12.926], [7.882, 5.06, 13.362], [4.984, 8.176, 15.296], [7.135, 8.571, 17.915]]}, "structure_after_r2SCAN": {"cell_angstrom": [10.5, 10.5, 27.0], "elements": "Si O Si O Si O Si Si O O O Si O Si O O O Si O O O O Si O Si O O O O Si O O O O O O Si Si Si Si Si O O O O O Si O O O O O O O O O Si O O O Si Si O O O Si O Si O O Si Si O O Hf Hf O O Hf O Hf O O O O Hf Hf O Hf O Hf O O Hf O O O O O Hf O Hf O O O O Hf O O O O Hf O O Hf O O Hf Hf O O Hf O Hf Hf O Hf O O O Hf O O O Hf O O O O O O Hf Hf O Be Be O Be O O Be O", "tags": "01010000111111011111110110011001001011101000011110000010000101001101001012122112212112211222111221112121111122121111221112221212122122122212122211111111", "positions_angstrom": [[3.743, 9.258, 7.26], [5.302, 1.928, 10.944], [0.996, 9.025, 6.419], [2.776, 2.509, 10.478], [5.669, 6.847, 7.426], [3.729, 0.395, 7.474], [1.188, 6.043, 6.099], [9.689, 3.949, 5.868], [10.069, 0.108, 17.104], [4.152, 9.006, 11.983], [10.253, 3.72, 14.858], [8.702, 1.436, 9.269], [1.196, 7.249, 10.023], [3.777, 5.043, 11.726], [6.398, 7.084, 8.851], [1.998, 10.09, 16.072], [4.554, 6.266, 12.299], [8.638, 6.097, 12.345], [0.342, 4.717, 9.915], [1.229, 2.841, 12.774], [8.414, 7.442, 13.321], [3.653, 3.557, 12.685], [3.985, 4.706, 6.221], [9.032, 0.41, 10.537], [2.57, 2.318, 12.07], [5.349, 4.508, 5.295], [6.988, 3.467, 7.129], [8.48, 2.612, 10.426], [2.75, 0.769, 12.441], [10.188, 5.199, 8.534], [9.614, 4.097, 7.495], [1.887, 8.865, 13.218], [8.946, 6.193, 8.818], [3.477, 3.138, 6.459], [2.211, 5.388, 11.598], [4.702, 2.614, 8.541], [9.117, 8.864, 13.731], [0.848, 0.659, 16.289], [4.358, 2.847, 10.074], [4.295, 1.884, 7.156], [8.496, 1.549, 11.711], [2.595, 9.152, 6.111], [4.532, 5.652, 7.471], [8.241, 4.316, 5.162], [0.747, 9.041, 8.029], [4.481, 4.439, 10.401], [0.887, 5.911, 10.892], [8.403, 8.474, 10.001], [10.213, 6.129, 11.984], [8.18, 1.117, 6.124], [0.695, 7.567, 5.752], [9.844, 1.242, 8.134], [0.072, 10.287, 5.93], [0.232, 5.026, 5.282], [1.847, 9.642, 10.603], [2.716, 5.594, 5.696], [6.854, 4.629, 5.977], [5.634, 1.477, 6.344], [7.288, 1.22, 8.535], [7.21, 0.899, 12.444], [9.772, 1.103, 6.482], [0.085, 2.501, 13.855], [5.046, 8.304, 6.924], [3.22, 8.6, 8.653], [7.673, 6.215, 11.054], [7.832, 7.032, 9.648], [6.85, 6.189, 6.487], [1.728, 8.629, 9.33], [0.929, 5.877, 7.71], [10.278, 2.436, 5.684], [2.687, 9.656, 12.044], [7.044, 1.832, 7.039], [9.582, 9.501, 12.377], [3.01, 3.073, 19.699], [6.869, 6.333, 14.561], [1.761, 6.565, 21.285], [5.864, 4.819, 21.709], [6.765, 4.594, 17.655], [2.848, 3.331, 17.593], [0.614, 4.816, 21.712], [1.762, 3.067, 21.285], [5.027, 1.417, 18.068], [8.259, 3.066, 19.7], [10.127, 8.869, 15.005], [0.412, 1.247, 14.824], [9.673, 8.315, 20.181], [7.011, 3.067, 21.286], [7.933, 9.629, 14.598], [3.821, 6.768, 17.256], [0.617, 8.316, 21.706], [4.424, 8.319, 20.181], [5.538, 10.069, 19.896], [4.099, 4.843, 18.019], [4.769, 3.194, 14.487], [6.278, 2.388, 15.654], [0.616, 1.317, 21.708], [8.258, 6.57, 19.699], [8.714, 2.447, 17.212], [5.208, 9.727, 15.669], [5.663, 9.949, 17.654], [3.057, 4.82, 21.658], [7.453, 6.483, 17.705], [0.287, 6.564, 19.896], [2.011, 7.605, 17.394], [3.356, 3.046, 15.76], [0.706, 6.598, 15.414], [8.718, 9.28, 16.653], [9.656, 8.023, 17.996], [0.289, 3.067, 19.895], [3.008, 10.066, 19.698], [1.428, 4.658, 17.429], [9.674, 4.815, 20.182], [5.755, 7.863, 13.861], [7.269, 0.354, 16.773], [10.225, 3.522, 16.794], [1.196, 2.039, 17.185], [8.308, 1.321, 21.657], [1.76, 10.066, 21.283], [6.491, 0.511, 14.778], [5.11, 1.364, 13.588], [5.76, 6.847, 16.41], [9.674, 1.318, 20.182], [5.866, 1.317, 21.711], [7.01, 6.568, 21.284], [6.828, 2.688, 17.628], [3.058, 8.317, 21.656], [1.731, 8.318, 15.101], [3.058, 1.319, 21.651], [4.466, 8.403, 18.129], [8.305, 4.818, 21.654], [4.424, 4.818, 20.182], [8.311, 6.848, 15.992], [8.309, 8.318, 21.658], [8.258, 10.069, 19.7], [0.391, 6.55, 17.295], [5.537, 3.068, 19.897], [3.008, 6.568, 19.699], [5.866, 8.32, 21.708], [9.469, 5.079, 17.939], [0.285, 10.066, 19.896], [5.525, 4.908, 14.585], [4.426, 1.317, 20.18], [7.012, 10.068, 21.286], [5.537, 6.569, 19.894], [4.774, 7.745, 12.608], [9.057, 9.39, 10.955], [3.583, 7.536, 15.363], [5.731, 1.269, 12.167], [9.332, 2.093, 12.936], [7.976, 5.061, 13.362], [4.982, 8.196, 15.166], [7.122, 8.549, 17.835]]}, "run_times": ["melt and quench of 2 cells with the learned potential PET-MAD, 64 runs (152 atoms): 2,042 to 4,110 s each on 4 vCPUs (AMD EPYC, Intel Xeon).", "r²SCAN relaxation, 128 runs (152 atoms): 95 to 919 s each on 16 vCPUs (AMD EPYC, Intel Xeon).", "HSE06 single point, 4 runs (152 atoms): 384 to 696 s each on 16 vCPUs (AMD EPYC, Intel Xeon)."]}